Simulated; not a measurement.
{"step": "Ni(CH3N(CH3)CH2C(CH3)O)(dmap)* → Ni(dmap)* + CH3N(CH3)CH2C(CH3)O*", "abbreviations": {"dmap": "1-dimethylamino-2-propoxide, C5H12NO"}, "face": "NiSi(111)", "about": "Part of a network of reactions for the thermal atomic layer deposition of NiSi on itself. The slab was cut from the crystal at rev-vdW-DF2's lattice (a = 5.156, b = 3.364, c = 5.600 Å), and is 8.2 Å thick, with its lowest 57% of atoms held and Ni and Si outermost. In rev-vdW-DF2 it had the lowest surface energy, by only 1 to 3%, of 39 endings of 9 low-index faces that aren't polar, each in its smallest cell, at chemical potentials midway between those of the film's equilibria with its two neighbouring solids. In rev-vdW-DF2's tests of this slab with Cl, CO and an adatom, a finer k-mesh than the energies' moved an energy of adsorption by up to 0.01 eV (0.8%), a wider cell (where the site was the same) by 0.009 eV (0.7%), and more held layers by 0.03 eV (2.3%), where the percentages are of those energies' mean size.", "method": "Plane-wave PAW DFT in our DFT code. rev-vdW-DF2 made the structures and vibrations, from starts that learned potentials proposed, and r²SCAN+rVV10, optB88-vdW and RPBE are single points on those structures. optB88-vdW is close kin to rev-vdW-DF2, so their agreement shows little, and RPBE has no dispersion, so it binds large fragments too weakly. A star marks what is adsorbed. Each fragment is alone in its cell on a clean face, where a film that grows is crowded and rough. Energies are electronic, with no zero-point energy unless they say so. The slab is Ni56Si64, with its lowest 68 atoms held, in a cell of 1.54 nm² by 27.5 Å, with a dipole correction. Its k-mesh is 2×2 shifted for structures and 3×3 shifted for energies, which are extrapolated from a Gaussian smearing of 0.2 eV. Each energy had a search for lower electronic states. rev-vdW-DF2's also tested for a magnet, and the other methods have spin only where it found one. Wavenumbers are with the slab held still, so by the reduced mass the stretch of a bond to one of its atoms is too low, by up to about half where that atom is much the lighter. Reactants and products are each at their lowest found, and apart, from runs that aren't among those timed here. Atoms count as bonded within 1.22 times the sum of their covalent radii plus 0.1 Å, and hollows of different stacking aren't told apart.", "search": "The learned potential PET-MAD began 32 scans, and refined the lowest, which it also tried at 24 other places. Another learned potential climbed from 32 copies of the lowest tops. DFT tried 1 of the lowest paths, and a lower one may exist. Moves between sites and conformers are taken to be faster than the step. One calculator jumped between all these structures, which is the likely cause of any warning on its trajectory's energy.", "known_errors": ["Against 15 barriers of small molecules on Ru, Rh, Ir and NiAl, derived from measurements (three are those of functionals that match molecular beams, one of them RPBE), the mean absolute error was 0.41 eV (46% of the mean size) in rev-vdW-DF2, 0.50 (55%) in r²SCAN+rVV10, 0.35 (39%) in optB88-vdW and 0.16 (18%) in RPBE. On average rev-vdW-DF2 put the 7 from the gas 0.56 eV (77%) too low, the 5 splittings on the surface 0.29 eV (31%) too low and the 3 recombinations 0.28 eV (22%) too high. In rev-vdW-DF2, 29 differences between them of over 0.2 eV (0.87 on average) were 58% off, and 86% had the right sign. So rev-vdW-DF2 missed our pass mark (0.2 eV and 25%, with differences under 50% off and 85% right in sign). RPBE met it. Trends between faces are barely tested. No measured case had a halogen, a precursor or a large ligand, or was on Mo or a silicide.", "In all 26 whole reactions that were checked against tabulated enthalpies (of metal halides, carbonyls and RuO₄), all four methods put the way from the gaseous precursor to the film too far uphill, by a mean 1.6 to 1.9 eV a molecule (47% to 57% of the mean size). Their spread doesn't show this error, and how it's shared among the steps is unknown.", "A random 162 steps were searched again on PET-MAD alone, about three times as hard and from another seed. In rev-vdW-DF2 its top was over 0.1 eV lower (about 14% of a typical barrier) in 24, and that much higher in 11. Only 10 of the lower ones were converged saddles that lead to the products, and those were at most 0.5 eV lower.", "As a test of the program alone, VASP made r²SCAN+rVV10 single points on the same structures for 1099 steps of smaller fragments without spin. Its barriers differed from our DFT code's by a mean 0.004 eV (0.6% of their mean size), and by at most 0.03."], "outcome": "The top is a saddle that was converged on DFT's forces, with a negative curvature along its mode. DFT relaxations from its two sides gave the structures before and after it. Those could stop at 0.05 eV/Å, so either may be a shelf and no true minimum.", "top_above_the_reactants_eV": {"rev-vdW-DF2": 0.38, "r²SCAN+rVV10": 0.39, "optB88-vdW": 0.38, "RPBE": 0.12, "range": "0.27 eV, 85% of their mean size (0.01 eV without RPBE)"}, "reaction_energy_eV": {"rev-vdW-DF2": -1.84, "r²SCAN+rVV10": -2.09, "optB88-vdW": -1.74, "RPBE": -2.09, "range": "0.35 eV, 18% of their mean size (0.35 eV without RPBE)", "signs": "agree"}, "rates": {"about": "By transition-state theory, at kT/h over the highest in free energy of the top and the two sides, with no tunnelling, diffusion or count of equivalent paths. Where two fragments meet, a constant is per site, and is to be multiplied by both coverages. The adsorbate's atoms vibrate harmonically on a rigid slab, with imaginary modes and those under 50 cm⁻¹ raised to that, which understates the entropy of what is loosely bound.", "°C": [200, 300, 400], "forward": {"rev-vdW-DF2_zero_point_change_to_the_top_eV": -0.05, "rev-vdW-DF2_prefactor_over_the_top_at_300_°C_per_s": "2.4e+13", "log10_rate_constant_per_s": {"rev-vdW-DF2": [9.9, 10.5, 11.0], "r²SCAN+rVV10": [9.7, 10.4, 10.9], "optB88-vdW": [9.8, 10.5, 11.0], "RPBE": [12.5, 12.7, 12.9], "range": [2.8, 2.3, 2.0], "range_without_RPBE": [0.2, 0.1, 0.1]}}, "backward": {"rev-vdW-DF2_zero_point_change_to_the_top_eV": -0.08, "rev-vdW-DF2_prefactor_over_the_top_at_300_°C_per_s": "1.8e+13", "log10_rate_constant_per_s": {"rev-vdW-DF2": [-9.5, -5.5, -2.7], "r²SCAN+rVV10": [-12.4, -7.9, -4.7], "optB88-vdW": [-8.5, -4.6, -1.9], "RPBE": [-9.5, -5.5, -2.7], "range": [3.9, 3.3, 2.8], "range_without_RPBE": [3.9, 3.3, 2.8]}}}, "in_rev-vdW-DF2": {"apart": {"Ni(CH3N(CH3)CH2C(CH3)O)(dmap)*": "Ni to 1 Ni and 3 Si; O to 1 Si (×2); N to 1 Si; C to 1 Si", "Ni(dmap)*": "Ni to 2 Ni and 3 Si; O to 1 Si", "CH3N(CH3)CH2C(CH3)O*": "C to 1 Si; O to 1 Si; N to 1 Si"}, "along_the_path": {"before": {"eV_against_the_top_on_the_structures_mesh": -0.37, "parting_Ni1–N30_Å": 2.11, "bonded": "Ni to 1 Ni and 3 Si; O to 1 Si (×2); N to 1 Si; C to 1 Si"}, "top": {"eV_against_the_top_on_the_structures_mesh": 0.0, "parting_Ni1–N30_Å": 3.29, "bonded": "Ni to 1 Ni and 4 Si; O to 1 Si (×2); N to 1 Si; C to 1 Si"}, "after": {"eV_against_the_top_on_the_structures_mesh": -1.49, "parting_Ni1–N30_Å": 3.82, "bonded": "Ni to 5 Ni and 4 Si; O to 1 Si (×2); N to 1 Si (×2); C to 1 Si"}}, "at_the_top": {"bonds_to_the_slab_Å": {"Ni1–Si(s)": [2.24, 2.29, 2.32, 2.81], "Ni1–Ni(s)": [2.48], "O8–Si(s)": [1.74], "N12–Si(s)": [2.19], "C25–Si(s)": [1.98], "O26–Si(s)": [1.71]}, "own_bonds_Å": {"C2–C6": 1.53, "Ni1–O8": 2.1, "C6–O8": 1.44, "C6–C9": 1.53, "C9–N12": 1.5, "N12–C13": 1.48, "N12–C17": 1.48, "C21–C25": 1.53, "C25–O26": 1.43, "C25–C27": 1.57, "C27–N30": 1.46, "N30–C31": 1.46, "N30–C35": 1.46}, "bader_charge_e": -2.27, "bader_charges_e": {"Ni1": -0.14, "C2": 0.02, "C6": 0.49, "O8": -1.29, "C9": 0.26, "N12": -1.05, "C13": 0.28, "C17": 0.27, "C21": 0.02, "C25": -0.07, "O26": -1.3, "C27": 0.32, "N30": -0.94, "C31": 0.34, "C35": 0.33}, "work_function_eV": {"clean": 4.92, "with_it": 3.61}, "d_band_centre_of_the_bonded_atoms_when_clean_eV": -1.9, "largest_move_of_a_slab_atom_Å": 1.43, "wavenumbers_cm-1": "49 69 78 81 86 96 105 131 148 155 159 186 192 195 207 224 227 237 241 244 256 268 283 290 308 329 339 361 363 363 405 425 449 453 479 506 537 549 675 797 809 833 857 890 900 913 920 974 1003 1017 1030 1038 1043 1068 1077 1078 1083 1098 1114 1138 1156 1162 1183 1214 1247 1264 1277 1294 1335 1339 1352 1352 1366 1380 1384 1397 1404 1408 1415 1420 1421 1423 1426 1428 1432 1438 1441 1443 1444 1448 1458 2786 2810 2821 2850 2882 2900 2912 2916 2918 2939 2942 2965 2968 2975 2984 2994 2994 3008 3011 3023 3027 3029 3031", "structure_Å": "Ni1 0.00 0.00 0.54; C2 -2.99 -1.58 3.45; H3 -2.39 -2.49 3.56; H4 -3.38 -1.29 4.44; H5 -3.83 -1.80 2.78; C6 -2.12 -0.46 2.87; H7 -1.29 -0.24 3.56; O8 -1.47 -0.97 1.68; C9 -2.97 0.80 2.69; H10 -3.33 1.07 3.71; H11 -3.86 0.58 2.07; N12 -2.33 2.01 2.11; C13 -1.02 2.29 2.74; H14 -0.29 1.51 2.47; H15 -1.14 2.33 3.84; H16 -0.64 3.25 2.37; C17 -3.23 3.17 2.36; H18 -3.28 3.37 3.45; H19 -2.84 4.05 1.84; H20 -4.23 2.94 1.99; C21 4.90 0.73 2.58; H22 5.31 1.57 2.00; H23 5.72 0.04 2.83; H24 4.47 1.12 3.51; C25 3.83 -0.01 1.77; O26 2.83 0.95 1.40; C27 3.21 -1.19 2.59; H28 3.16 -2.10 1.97; H29 3.90 -1.42 3.43; N30 1.85 -0.96 3.07; C31 1.27 -2.21 3.54; H32 0.23 -2.04 3.87; H33 1.25 -2.94 2.72; H34 1.83 -2.65 4.40; C35 1.79 0.07 4.10; H36 2.44 -0.16 4.97; H37 0.76 0.17 4.46; H38 2.11 1.04 3.67; Si(s) -1.99 -1.00 0.02; Ni(s) 0.04 2.25 -0.50; Si(s) 1.97 1.06 -0.07; Si(s) 1.36 -1.56 -0.31; Si(s) -2.09 1.78 -0.05; Si(s) 4.52 -0.67 0.04"}}, "notes": ["Whatever has over nine atoms other than H is in a wider cell than the rest. Each energy is taken against its own cell's clean slab.", "Past the top further bonds part, to give Ni* + dmap* + CH3N(CH3)CH2C(CH3)O*, so the path doesn't end at the equation's products, and any backward rate follows only from detailed balance."], "doubts": ["Some of these results are doubtful; see the notes after them."], "notes_on_the_results": {"doubts": ["On a rigid slab the saddle has no imaginary mode, so its lowest one is left out of the rates.", "The top moves an atom of the slab by 1.43 Å, so it doesn't simply lie on the face as that was cut."]}, "run_times": ["a search for a fragment's poses with the learned potential PET-MAD (158 atoms): 2,473 s on 16 vCPUs (Intel Xeon).", "a search for a step's saddles with the learned potential PET-MAD (158 atoms): 1,591 s on 16 vCPUs (AMD EPYC).", "rev-vdW-DF2 search for a saddle and its ends in our DFT code, with the learned potential PET-MAD choosing the steps (158 atoms): 2,463 s on 16 vCPUs (AMD EPYC).", "rev-vdW-DF2 relaxation of a slab in our DFT code (120 atoms): 55 s on 16 vCPUs (AMD EPYC).", "rev-vdW-DF2 single point on a slab in our DFT code, with a search for lower electronic states, 3 runs (120 to 158 atoms): 36 to 1,321 s each on 16 vCPUs (AMD EPYC, Intel Xeon).", "r²SCAN+rVV10 single point on a slab in our DFT code, with a search for lower electronic states, 2 runs (120 to 158 atoms): 214 to 904 s each on 16 vCPUs (AMD EPYC).", "optB88-vdW single point on a slab in our DFT code, with a search for lower electronic states, 2 runs (120 to 158 atoms): 69 to 113 s each on 16 vCPUs (AMD EPYC).", "RPBE single point on a slab in our DFT code, with a search for lower electronic states, 2 runs (120 to 158 atoms): 54 to 156 s each on 16 vCPUs (AMD EPYC).", "searches for saddles and their ends with a learned potential, and not DFT (158 atoms): 15 s on one shared H100.", "rev-vdW-DF2 force constants of an adsorbate by finite differences in our DFT code, 7 runs (158 atoms): 924 to 4,901 s each on 16 vCPUs (AMD EPYC, Intel Xeon)."]}